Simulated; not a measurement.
{"formula": "Cr3AlC2", "space_group": "P6_3/mmc", "property": "shifts of the vibrations at Γ with pressure", "method": {"name": "harmonic modes at Γ, from force constants by displacements in r²SCAN, in cells with 2% less and more volume, with the shape and atoms relaxed, in the same magnetic order", "program": "The DFT code, with our own scripts for the modes and their slopes", "known_error": "In our only test on a metal, Sb, the slope was nearly twice the measured one, while in 14 insulators without moments, half of 62 measured slopes, all under 10 cm⁻¹ per GPa, were met within 0.4."}, "notes": ["A Grüneisen parameter is −d ln ν/d ln V, and a slope is that times the frequency over the bulk modulus, both at zero pressure and 0 K.", "In our tests, two codes' Grüneisen parameters differed by up to 0.15 for lines above 170 cm⁻¹, and mostly by up to 0.4 for those from 90 to 150, and none under 90 was compared. For a line near 90 cm⁻¹ that pressure softens fast, they were −5.9 and −4.4.", "In our tests on 20 non-magnetic metals in r²SCAN, 1.5 times the k-points along each axis changed the highest line's Grüneisen parameter by 3% or less in 18, and by 10 and 14% in the other two.", "The k-points can move a metal's low modes far: in our tests a denser mesh raised one by half in one metal, and made a large imaginary one real in another.", "The remaining notes are on the crystal's structure and ground state.", "r²SCAN puts the magnetic metals Cr, Fe and Co too low in energy beside many of their compounds, so one that has been made can seem unstable, most of all where that element is among its competing phases.", "r²SCAN can give a metal moments that are too large, or that the real one lacks, and can choose the wrong order."], "caution": "Some of these results are doubtful; see the notes after them.", "values": {"highest_mode_slope_cm-1_per_GPa": 3.5, "highest_mode_gruneisen_parameter": 0.81, "least_gruneisen_parameter_of_modes_from_50_cm-1": 0.58, "modes": [{"frequency_cm-1": 67, "symmetry": "E2u", "allowed_in": "neither Raman nor infrared", "gruneisen_parameter": 2.0, "slope_cm-1_per_GPa": 0.9, "kinetic_energy_and_motion": "Cr 87%"}, {"frequency_cm-1": 118, "symmetry": "E2g", "allowed_in": "Raman", "gruneisen_parameter": 1.2, "slope_cm-1_per_GPa": 0.9, "kinetic_energy_and_motion": "Al 58%, Cr 39%"}, {"frequency_cm-1": 121, "symmetry": "B2u", "allowed_in": "neither Raman nor infrared", "gruneisen_parameter": 2.0, "slope_cm-1_per_GPa": 1.6, "kinetic_energy_and_motion": "Cr 87%"}, {"frequency_cm-1": 160, "symmetry": "E1u", "allowed_in": "infrared", "gruneisen_parameter": 2.0, "slope_cm-1_per_GPa": 2.1, "kinetic_energy_and_motion": "Al 84%"}, {"frequency_cm-1": 168, "symmetry": "E1g", "allowed_in": "Raman", "gruneisen_parameter": 1.1, "slope_cm-1_per_GPa": 1.3, "kinetic_energy_and_motion": "Cr 93%"}, {"frequency_cm-1": 176, "symmetry": "B1g", "allowed_in": "neither Raman nor infrared", "gruneisen_parameter": 1.51, "slope_cm-1_per_GPa": 1.8, "kinetic_energy_and_motion": "Cr 63%, Al 34%"}, {"frequency_cm-1": 188, "symmetry": "E2g", "allowed_in": "Raman", "gruneisen_parameter": 1.71, "slope_cm-1_per_GPa": 2.1, "kinetic_energy_and_motion": "Cr 54%, Al 42%"}, {"frequency_cm-1": 249, "symmetry": "E1u", "allowed_in": "infrared", "gruneisen_parameter": 0.78, "slope_cm-1_per_GPa": 1.3, "kinetic_energy_and_motion": "Cr 97%"}, {"frequency_cm-1": 249, "symmetry": "E2u", "allowed_in": "neither Raman nor infrared", "gruneisen_parameter": 0.76, "slope_cm-1_per_GPa": 1.2, "kinetic_energy_and_motion": "Cr 100%"}, {"frequency_cm-1": 259, "symmetry": "A1g", "allowed_in": "Raman", "gruneisen_parameter": 1.43, "slope_cm-1_per_GPa": 2.4, "kinetic_energy_and_motion": "Cr 95%"}, {"frequency_cm-1": 284, "symmetry": "A2u", "allowed_in": "infrared", "gruneisen_parameter": 1.73, "slope_cm-1_per_GPa": 3.2, "kinetic_energy_and_motion": "Al 61%, Cr 38%"}, {"frequency_cm-1": 332, "symmetry": "B1g", "allowed_in": "neither Raman nor infrared", "gruneisen_parameter": 2.03, "slope_cm-1_per_GPa": 4.4, "kinetic_energy_and_motion": "Al 66%, Cr 32%"}, {"frequency_cm-1": 340, "symmetry": "B2u", "allowed_in": "neither Raman nor infrared", "gruneisen_parameter": 1.08, "slope_cm-1_per_GPa": 2.4, "kinetic_energy_and_motion": "Cr 97%"}, {"frequency_cm-1": 343, "symmetry": "A2u", "allowed_in": "infrared", "gruneisen_parameter": 1.53, "slope_cm-1_per_GPa": 3.5, "kinetic_energy_and_motion": "Cr 62%, Al 23%"}, {"frequency_cm-1": 450, "symmetry": "A2u", "allowed_in": "infrared", "gruneisen_parameter": 0.94, "slope_cm-1_per_GPa": 2.8, "kinetic_energy_and_motion": "C 72%, Cr 25%; stretches Cr–C"}, {"frequency_cm-1": 487, "symmetry": "B2u", "allowed_in": "neither Raman nor infrared", "gruneisen_parameter": 1.03, "slope_cm-1_per_GPa": 3.3, "kinetic_energy_and_motion": "C 84%, Cr 16%; stretches Cr–C"}, {"frequency_cm-1": 625, "symmetry": "B1g", "allowed_in": "neither Raman nor infrared", "gruneisen_parameter": 2.32, "slope_cm-1_per_GPa": 9.6, "kinetic_energy_and_motion": "C 95%; stretches Cr–C"}, {"frequency_cm-1": 638, "symmetry": "E2u", "allowed_in": "neither Raman nor infrared", "gruneisen_parameter": 0.58, "slope_cm-1_per_GPa": 2.4, "kinetic_energy_and_motion": "C 87%; stretches Cr–C"}, {"frequency_cm-1": 641, "symmetry": "A1g", "allowed_in": "Raman", "gruneisen_parameter": 1.99, "slope_cm-1_per_GPa": 8.4, "kinetic_energy_and_motion": "C 95%; stretches Cr–C"}, {"frequency_cm-1": 642, "symmetry": "E1u", "allowed_in": "infrared", "gruneisen_parameter": 0.58, "slope_cm-1_per_GPa": 2.5, "kinetic_energy_and_motion": "C 87%; stretches Cr–C"}, {"frequency_cm-1": 658, "symmetry": "E1g", "allowed_in": "Raman", "gruneisen_parameter": 0.86, "slope_cm-1_per_GPa": 3.7, "kinetic_energy_and_motion": "C 93%; stretches Cr–C"}, {"frequency_cm-1": 661, "symmetry": "E2g", "allowed_in": "Raman", "gruneisen_parameter": 0.81, "slope_cm-1_per_GPa": 3.5, "kinetic_energy_and_motion": "C 93%; stretches Cr–C"}], "bulk_modulus_GPa": 152, "percent_change_of_axes_for_1_percent_of_volume": {"a": 0.34, "c": 0.32}}, "structure": {"cell": {"a": 2.95, "c": 17.325}, "sites": [["Cr", "2a", 0, 0, 0], ["Cr", "4f", "1/3", "2/3", 0.1262], ["Al", "2b", 0, 0, 0.25], ["C", "4f", "1/3", "2/3", 0.5693]], "relaxed_in": "r²SCAN", "starting_structure": "a calculated one from the Open Quantum Materials Database"}, "ground_state": {"method": "r²SCAN", "program": "dft", "energy_above_hull_meV_per_atom": 34, "magnetic_order": "ferrimagnetic"}, "notes_on_the_results": {"notes": ["If it's really a metal, free electrons largely hide the infrared lines.", "A separate calculation of its harmonic spectrum, by frozen waves, found no imaginary mode at its own wavevectors."]}, "run_times": {"this_property": ["r²SCAN relaxation in a fixed cell, 7 runs (12 atoms, 867 k-points, spin-polarised): from 16 s (3 steps) to 23 s (4 steps) on 16 vCPUs (AMD EPYC), summing to 2.3 min.", "r²SCAN finite-difference Γ-point phonons with their ground state, 3 runs (12 atoms, 867 k-points, spin-polarised): 4.3 to 6.1 min each on 16 vCPUs (Intel Xeon), summing to 15 min.", "Together these used 4.6 vCPU-hours."]}}